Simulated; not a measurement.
{"formula": "Ti5TaRu4", "space_group": "P4/mmm", "property": "optical response and colour of a metal", "method": {"name": "r²SCAN", "program": "dft", "known_error": "In our tests on 21 metals, its reflectance near 633 nm missed the measured one by 4 percentage points in the median, but by 19 to 28 in copper, TiN and AuAl₂, and in an earlier test by 38 in VN."}, "notes": ["The spectrum is that of independent particles, without local fields or spin–orbit coupling. The free electrons' damping isn't calculated, but taken as 0.1 eV. The transitions between bands are smeared by 0.1 eV, and their lifetimes, which would smooth peaks and dips, are left out.", "A reflectance is a flat surface's at normal incidence, and the colour is that of its mirror reflection in daylight. They and ε are means over polarisations. The film is free-standing and has that mean ε, and the sunlight is AM1.5G. The sphere is far smaller than the wavelength, and a value for a range is a mean over photon energy.", "The lowest plasmon is taken as the first energy at which ε₁ rises through zero with an ε₂ under 2, or under 5 if that zero is sharp. The strongest peak of energy loss can lie far higher. Over 8 eV ε₁ often grazes zero, so the plasmon can be many eV wide, and another zero could have counted. Its energy hasn't been tested against measurement."], "structure": {"cell": {"a": 3.07, "c": 15.913}, "sites": [["Ti", "1a", 0, 0, 0], ["Ti", "2g", 0, 0, 0.1928], ["Ti", "2g", 0, 0, 0.3843], ["Ta", "1d", 0.5, 0.5, 0.5], ["Ru", "2h", 0.5, 0.5, 0.0963], ["Ru", "2h", 0.5, 0.5, 0.289]], "relaxed_in": "r²SCAN", "starting_structure": "a calculated one from the Alexandria database"}, "values": {"unscreened_plasma_energy_of_free_electrons_eV": 4.14, "least_unscreened_plasma_energy_over_polarisations_eV": 3.01, "polarisation_of_plasmon_and_onset": "across c", "lowest_plasmon_eV": 11.09, "interband_onset_eV": null, "reflectance_percent": {"450 nm": 59, "550 nm": 58, "633 nm": 57, "650 nm": 57}, "permittivity_at_633_nm": {"ε1": 17, "ε2": 33}, "interband_ε2": {"0.5 eV": 57, "0.75 eV": 34, "1 eV": 26, "1.25 eV": 27, "1.5 eV": 24, "2 eV": 34, "3 eV": 26, "5 eV": 13}, "colour_CIELAB": {"L*": 81, "a*": 0, "b*": -1, "C*": 1}, "sunlight_absorbed_by_an_opaque_piece_percent": 42, "daylight_through_a_10_nm_film_percent": 12, "width_of_hyperbolic_range_eV": 0.0, "absorption_of_a_small_sphere_in_water_um2_per_um3": {"400 to 700 nm": 7.7, "700 to 1350 nm": 4.0}, "mean_interband_ε2_from_800_to_2500_nm": 31}, "ground_state": {"method": "r²SCAN", "program": "dft", "energy_above_hull_meV_per_atom": 16, "magnetic_order": "none"}, "notes_on_the_results": {"notes": ["The free electrons' plasma energy is 4.14 eV (4.6 across c and 3.0 along c). The plasmon is given for light polarised across c, where the crystal conducts best. That polarisation's ε₁ first rises through zero at 0.95 eV, but with an ε₂ of 27 that is too damped to count as a plasmon. The lowest zero that is sharp, or has little loss, is the plasmon at 11.09 eV.", "Up to 8 eV, the mean ε₂ of the transitions between bands has a local peak of 34 at 2.1 eV. For light polarised across c, the ε₂ of the transitions between bands is already over 1 at 0.3 eV, the lowest energy that is looked at, so no onset is given. A clear window, in which it stays under 1 just above the plasmon, is looked for only where the plasmon lies under 5 eV.", "The absorption of a small sphere of it in water has no strong, clear peak between 0.5 and 5 eV, but rises to 34 μm² per μm³ by 5 eV. The sphere's plasmon needs ε₁ near −3.5 and a small ε₂.", "From 0.57 eV to 0.95 eV, ε₁ is negative for one polarisation and positive for another, and that is the widest of several such stretches. But to count as hyperbolic it has to be larger in size than ε₂ in both, and no such range is 0.05 eV wide. Within that stretch it comes nearest at 0.89 eV, where ε is −5.0 + 27i across c and 5.7 + 32i along c."]}, "run_times": {"this_property": ["r²SCAN single point with independent-particle optics (10 atoms, 392 k-points, 166 bands, k·p interpolation between the k-points): 1.9 min on 4 vCPUs (AMD EPYC)."]}}